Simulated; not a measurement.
{"formula": "AgCuAl2O4", "space_group": "P-6m2", "property": "Pockels effect", "method": {"name": "r²SCAN perturbation theory for χ⁽²⁾, the Raman tensors, the Born charges and the vibrations at Γ, in a clamped cell at 0 K and at low optical frequency", "program": "The DFT code, with our own scripts for combining those by Veithen, Gonze and Ghosez's formula", "known_error": "In our tests on three crystals whose gaps in r²SCAN are under 1.5 eV, CdSe's r was 0.9 times the measured one, GaAs's 1.4 times, and CuCl's had the wrong sign."}, "notes": ["r is in Voigt's notation, with x along a and z along c. Symmetry gives the entries that aren't listed, and all change sign in the inverted crystal.", "Each largest value is over all polarisations of the light and directions of the field. The field's sense, which isn't given, is the one that makes r positive, and its parts' signs follow that.", "A field E changes the refractive index n by −n³rE/2.", "Where copper's 3d shell is filled, it lies too high in r²SCAN, which tends to make the gap far too narrow, so the electrons' response may be several times too large.", "The remaining notes are on the crystal's structure and ground state.", "r²SCAN binds monovalent Cu in oxides too weakly against divalent Cu and the metal, by about 0.1 eV for each Cu atom in our test against measurement. So it makes Cu₂O unstable against CuO and Cu, though the real one is stable.", "r²SCAN puts Cu's and Ag's filled d levels too high, so such a compound's gap is typically 0.8 to 1.5 eV too narrow, and can close."], "structure": {"cell": {"a": 2.864, "c": 11.775}, "sites": [["Ag", "1a", 0, 0, 0], ["Cu", "1d", "1/3", "2/3", 0.5], ["Al", "2i", "2/3", "1/3", 0.2606], ["O", "2g", 0, 0, 0.1794], ["O", "2h", "1/3", "2/3", 0.3421]], "relaxed_in": "r²SCAN", "starting_structure": "a calculated one from the Open Quantum Materials Database"}, "values": {"largest_r_pm_per_V": 0.17, "largest_n3r_pm_per_V": 2.2, "largest_n3r_over_the_permittivity_along_the_field_pm_per_V": 0.21, "of_the_largest_r": {"light_polarised": "along a", "field": "at θ = 90° from z and φ = 90° from x", "electrons_part_pm_per_V": 0.26, "ions_part_pm_per_V": -0.09, "clamped_permittivity_along_the_field": 10.7, "vibrations_that_give_most": [{"frequency_cm-1": 69, "part_pm_per_V": -0.07, "kinetic_energy": "61% on Ag and 23% on Cu"}, {"frequency_cm-1": 432, "part_pm_per_V": -0.02, "kinetic_energy": "99% on O"}]}, "r_pm_per_V": {"r22": -0.17}, "electrons_parts_pm_per_V": {"r22": -0.26}, "ions_parts_pm_per_V": {"r22": 0.09}, "refractive_indices_for_light_polarised": {"across c": 2.372, "along c": 2.156}}, "ground_state": {"method": "r²SCAN", "program": "dft", "energy_above_hull_meV_per_atom": 26, "magnetic_order": "none"}, "notes_on_the_results": {"notes": ["The electrons' response keeps r²SCAN's own gap, which is about 1.3 eV on its k-mesh, though a mesh can miss the band edges. The cell is clamped, as above its acoustic resonances, so the part that a piezoelectric strain adds is left out.", "The product n³r is largest for about the same light and field as r.", "The ratio of n³r to the clamped permittivity along the field is largest for about the same light and field as r."]}, "run_times": {"this_property": ["r²SCAN DFPT Raman tensors and χ⁽²⁾ with their ground state (8 atoms, 128 k-points, 784-point k-mesh for the field's response in a reduced basis): 7.3 min on 16 vCPUs (Intel Xeon).", "r²SCAN DFPT Γ-point phonons, permittivity and Born charges with their ground state (8 atoms, 300 k-points, 400-point k-mesh for the field's response in a reduced basis): 1.9 min on 16 vCPUs (Intel Xeon).", "Together these used 2.5 vCPU-hours."]}}